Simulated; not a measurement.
{"formula": "NbN", "space_group": "I4_1md", "property": "spin–orbit splittings at the band edges", "method": {"name": "r²SCAN with spin–orbit coupling", "program": "dft", "known_error": "In our tests on 11 semiconductors with no atom heavier than tellurium, r²SCAN's split-off energies were typically 5% under the measured ones (in Carrier and Wei, arXiv:cond-mat/0403409), while its gaps are usually too narrow, and its spin splittings have had only one test against measurement (Sakano et al., arXiv:1205.3005)."}, "notes": ["The bands, and so the gap, were made self-consistent with spin–orbit coupling, with no atom moved.", "Coordinates of k are in the reciprocal axes of the conventional cell."], "caution": "The crystal's structure or ground state is in some doubt; see the notes after the results.", "structure": {"cell": {"a": 2.904, "c": 10.308}, "sites": [["Nb", "4a", 0, 0, 0], ["N", "4a", 0, 0, 0.4184]], "relaxed_in": "r²SCAN", "starting_structure": "a calculated one from the Alexandria database"}, "values": {"r²SCAN_gap_without_the_coupling_eV": 0.51, "r²SCAN_gap_with_the_coupling_eV": 0.48, "valence_top_at": "near k = (0.43, 0.43, 0)", "conduction_bottom_at": "near k = (0.24, 0.24, 0)", "valence_spin_splitting_meV": 18, "conduction_spin_splitting_meV": 42}, "measured": ["Measured on NbN (phase not stated): band gap 0 eV (a metal, no gap).", "Measured on NbN (δ, cubic, Fm-3m): band gap 0 eV (a metal, no gap)."], "ground_state": {"method": "r²SCAN", "program": "dft", "energy_above_hull_meV_per_atom": 40, "magnetic_order": "none"}, "notes_on_the_results": {"notes": ["Without the coupling, neither edge is a threefold level that lies clear of the other bands, so no split-off energy is given.", "Spins at the valence edge: the band's two branches lie 18 meV apart. The edge is a valley away from the k-points at which time reversal makes them meet, so it has no linear coefficient.", "Spins at the conduction edge: the band's two branches lie 42 meV apart. The edge is a valley away from the k-points at which time reversal makes them meet, so it has no linear coefficient.", "The remaining notes are on the crystal's structure and ground state.", "The crystal lies 40 meV per atom above another structure of this formula, one built by analogy with a form of TaN, in space group P-62m.", "Another structure of this formula, one from the Materials Project in space group P-6m2, lies 34 meV per atom below the crystal.", "At its size, the gap in r²SCAN is typically 20 to 40% too narrow, by our tests, and can be under half the real one."]}, "run_times": {"this_property": ["r²SCAN+SOC single point with band energies (4 atoms, 400 k-points, with a search for the band edges over many further k-points): 18 s on 4 vCPUs (AMD EPYC)."]}}